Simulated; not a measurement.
{"material": "amorphous Ta₀.₆Si₀.₄O₂.₃ on Si", "family": "amorphous insulators on silicon, germanium and other cubic channels", "design": {"channel": "Si", "host": "Ta", "guest": "Si", "share": 0.4, "nitrogen": 0}, "what": "one cell of amorphous Ta₀.₆Si₀.₄O₂.₃", "formula": "Ta18O69Si12", "method": "Quenched from the melt with the learned potential PET-MAD, which also gave the vibrations, and relaxed with its cell in r²SCAN (our DFT code). The gap with vibrations is from one snapshot, so its difference from the gap at rest is noisy. A gap is at Γ. It passes over one filled level for every 20 anions, and up to as many empty ones that are spread over fewer than ten atoms. The optical permittivity is from r²SCAN in VASP.", "check_against_measurements": {"summary": "This method failed its check, against internal photoemission from one group on 12 channels and photoemission from seven groups on silicon. Between channels, a change in the insulator's conduction edge over the channel's valence edge was 0.68 eV off (root mean square), where 0.5 was allowed and predicting no change gives 0.70. A change of insulator was 0.69 eV off for electrons, against 0.64, and 0.87 for holes, against 0.92. Without silica, both were about twice as far off as predicting no change. Against internal photoemission, the conduction edges of insulators other than silica lay 0.5 eV too low on silicon, on average, and 0.5 eV too high on germanium. Barriers for holes were 0.7 eV too high on average, and Al₂O₃'s and HfO₂'s on silicon 0.9 to 2.3 eV too high. Nine of the alloy channels weren't compared, SiGe among them. The channel's gap, which the barrier for electrons subtracts, is unchecked, as are the density, the permittivity and the bonds.", "properties": {}}, "caveats": ["By our own rule, a cell is partly crystallised if its cations' strongest Bragg peak is over half a perfect crystal's. Glassy ones have 0.15 to 0.4 of it, and some lie between.", "The hybrid's gaps of these glasses can miss those of real films by about 2 eV either way. Silica's is 9.9 eV against a measured 8.9 (Afanas'ev and Stesmans, 2000)."], "quench_ps": 13.8, "partly_crystallised": false, "density_g_cm3": 4.966, "optical_permittivity_zz": 3.155, "gap_ev": {"r2scan": 4.362, "hse06": 5.41, "dielectric_dependent_pbe0": 6.826, "dielectric_dependent_pbe0_with_vibrations": 6.412}, "cations": {"Si": {"anions_around": 4.0, "median_bond_angstrom": 1.621}, "Ta": {"anions_around": 5.222, "median_bond_angstrom": 1.917}}, "largest_force_left_ev_angstrom": 0.023, "structure_from_learned_potential": {"lattice_angstrom": [[11.56, 0.0, 0.0], [0.0, 11.56, 0.0], [0.0, 0.0, 11.56]], "sites_fractional": [["Si", 0.153, 0.0618, 0.6003], ["Si", 0.5407, 0.786, 0.181], ["Si", 0.7649, 0.3788, 0.918], ["Ta", 0.4533, 0.5701, 0.7013], ["Ta", 0.0542, 0.6436, 0.2449], ["O", 0.3871, 0.5194, 0.3373], ["O", 0.2999, 0.9146, 0.1013], ["Ta", 0.7936, 0.1137, 0.2323], ["O", 0.8316, 0.5631, 0.6139], ["O", 0.2751, 0.996, 0.5928], ["O", 0.0412, 0.0572, 0.0684], ["O", 0.7253, 0.7725, 0.5926], ["O", 0.6099, 0.5334, 0.0748], ["Si", 0.4199, 0.9772, 0.0657], ["O", 0.3975, 0.1609, 0.753], ["O", 0.0387, 0.7487, 0.7032], ["O", 0.8172, 0.2309, 0.6758], ["O", 0.9787, 0.3831, 0.5427], ["O", 0.8259, 0.4226, 0.7963], ["O", 0.6157, 0.1051, 0.8143], ["O", 0.4543, 0.1023, 0.4008], ["O", 0.0743, 0.775, 0.1229], ["Si", 0.7406, 0.6556, 0.6707], ["O", 0.8851, 0.0006, 0.3045], ["Ta", 0.0793, 0.8803, 0.7992], ["O", 0.7854, 0.9799, 0.6883], ["Ta", 0.9285, 0.1589, 0.0156], ["Ta", 0.8435, 0.3993, 0.6339], ["O", 0.4317, 0.0407, 0.9433], ["O", 0.2216, 0.626, 0.231], ["O", 0.0103, 0.2977, 0.9693], ["O", 0.2878, 0.355, 0.7474], ["O", 0.4644, 0.9485, 0.7433], ["O", 0.9514, 0.8254, 0.891], ["O", 0.0423, 0.7701, 0.3573], ["Ta", 0.4697, 0.1975, 0.2622], ["Ta", 0.1769, 0.6825, 0.6421], ["O", 0.0909, 0.5718, 0.562], ["O", 0.9816, 0.5943, 0.889], ["O", 0.5447, 0.869, 0.294], ["Ta", 0.3628, 0.3904, 0.4379], ["O", 0.6257, 0.3811, 0.917], ["O", 0.6312, 0.0968, 0.2757], ["O", 0.1873, 0.4588, 0.9198], ["Ta", 0.778, 0.1152, 0.7817], ["Ta", 0.6908, 0.3745, 0.3756], ["Ta", 0.5055, 0.4113, 0.0337], ["O", 0.7941, 0.6967, 0.7905], ["Ta", 0.5585, 0.979, 0.406], ["O", 0.8326, 0.4536, 0.0183], ["O", 0.6658, 0.726, 0.1819], ["Si", 0.0768, 0.4647, 0.4762], ["O", 0.8931, 0.6349, 0.2143], ["O", 0.9071, 0.8902, 0.5114], ["O", 0.7012, 0.9758, 0.4837], ["O", 0.4327, 0.4918, 0.562], ["O", 0.778, 0.2486, 0.3467], ["Ta", 0.3693, 0.8678, 0.6361], ["Ta", 0.1364, 0.9196, 0.101], ["O", 0.1865, 0.1908, 0.6405], ["O", 0.7144, 0.3922, 0.5353], ["O", 0.4241, 0.5037, 0.8564], ["O", 0.8096, 0.6869, 0.0065], ["O", 0.6204, 0.5839, 0.6935], ["O", 0.2666, 0.762, 0.5362], ["Si", 0.7828, 0.8997, 0.572], ["O", 0.1166, 0.9656, 0.2604], ["Ta", 0.0319, 0.4632, 0.9756], ["O", 0.5435, 0.2997, 0.1459], ["O", 0.7253, 0.4901, 0.2735], ["O", 0.8942, 0.2272, 0.1656], ["O", 0.2336, 0.8243, 0.7473], ["O", 0.9052, 0.0675, 0.87], ["O", 0.435, 0.6992, 0.1969], ["O", 0.4243, 0.084, 0.1582], ["O", 0.0378, 0.5164, 0.3544], ["O", 0.0862, 0.0423, 0.4791], ["O", 0.3397, 0.2825, 0.3048], ["Ta", 0.7538, 0.5972, 0.1303], ["Si", 0.3113, 0.4117, 0.8725], ["Si", 0.3151, 0.2402, 0.6732], ["O", 0.2027, 0.4027, 0.465], ["O", 0.5195, 0.8785, 0.0768], ["O", 0.7924, 0.2392, 0.9192], ["O", 0.5367, 0.3285, 0.3773], ["O", 0.0682, 0.0078, 0.6996], ["O", 0.4755, 0.893, 0.5123], ["O", 0.4488, 0.728, 0.6872], ["Si", 0.8876, 0.7012, 0.8924], ["Si", 0.3546, 0.5861, 0.2173], ["O", 0.7903, 0.0628, 0.0811], ["Si", 0.4792, 0.0666, 0.8148], ["O", 0.3768, 0.3257, 0.9614], ["Ta", 0.0117, 0.9299, 0.3835], ["O", 0.2783, 0.5864, 0.7181], ["O", 0.0568, 0.5154, 0.1179], ["O", 0.3841, 0.4979, 0.1124], ["O", 0.3796, 0.2717, 0.5543], ["O", 0.1541, 0.9266, 0.9329]]}, "structure_after_r2scan": {"lattice_angstrom": [[11.336, -0.117, 0.254], [-0.117, 11.646, 0.256], [0.254, 0.256, 11.914]], "sites_fractional": [["Si", 0.1591, 0.053, 0.5968], ["Si", 0.5293, 0.8021, 0.1947], ["Si", 0.7646, 0.3695, 0.9122], ["Ta", 0.4485, 0.5672, 0.6859], ["Ta", 0.0495, 0.645, 0.239], ["O", 0.3975, 0.5167, 0.3252], ["O", 0.3008, 0.9297, 0.0814], ["Ta", 0.8011, 0.115, 0.2345], ["O", 0.8363, 0.5671, 0.6108], ["O", 0.2865, 0.9974, 0.6093], ["O", 0.0359, 0.0524, 0.0577], ["O", 0.7349, 0.7766, 0.6034], ["O", 0.6113, 0.5296, 0.0892], ["Si", 0.4247, 0.9993, 0.0727], ["O", 0.3973, 0.1565, 0.7515], ["O", 0.0323, 0.7432, 0.7001], ["O", 0.832, 0.2332, 0.6741], ["O", 0.9894, 0.3965, 0.5497], ["O", 0.8115, 0.4203, 0.7875], ["O", 0.6197, 0.1035, 0.7978], ["O", 0.449, 0.092, 0.4119], ["O", 0.0766, 0.7751, 0.1194], ["Si", 0.7436, 0.6532, 0.6713], ["O", 0.8999, 0.0106, 0.3074], ["Ta", 0.0725, 0.8694, 0.7956], ["O", 0.7955, 0.9852, 0.6752], ["Ta", 0.9242, 0.1562, 0.0073], ["Ta", 0.8447, 0.4036, 0.6319], ["O", 0.4515, 0.0673, 0.9542], ["O", 0.2183, 0.6189, 0.2317], ["O", 0.0178, 0.2893, 0.964], ["O", 0.272, 0.3337, 0.7655], ["O", 0.4525, 0.9434, 0.7751], ["O", 0.9367, 0.8134, 0.8842], ["O", 0.0426, 0.7709, 0.3444], ["Ta", 0.4627, 0.1935, 0.2792], ["Ta", 0.1747, 0.687, 0.6315], ["O", 0.0939, 0.5989, 0.5311], ["O", 0.9815, 0.5883, 0.8879], ["O", 0.5215, 0.8618, 0.3155], ["Ta", 0.3679, 0.3963, 0.4399], ["O", 0.624, 0.3819, 0.9317], ["O", 0.6316, 0.0942, 0.2857], ["O", 0.1867, 0.459, 0.9223], ["Ta", 0.7871, 0.111, 0.7728], ["Ta", 0.6942, 0.3732, 0.3783], ["Ta", 0.5041, 0.4069, 0.0486], ["O", 0.7841, 0.6743, 0.7958], ["Ta", 0.5615, 0.9751, 0.4124], ["O", 0.8449, 0.4305, 0.0026], ["O", 0.6582, 0.7446, 0.1902], ["Si", 0.0782, 0.4812, 0.4685], ["O", 0.8849, 0.6437, 0.2147], ["O", 0.9192, 0.8898, 0.505], ["O", 0.7122, 0.9703, 0.4751], ["O", 0.4406, 0.5005, 0.544], ["O", 0.781, 0.2533, 0.3363], ["Ta", 0.3754, 0.8695, 0.6579], ["Ta", 0.135, 0.9221, 0.0875], ["O", 0.1826, 0.1815, 0.6393], ["O", 0.7226, 0.389, 0.5309], ["O", 0.417, 0.4946, 0.8308], ["O", 0.8017, 0.67, 0.0081], ["O", 0.6185, 0.5812, 0.6802], ["O", 0.2759, 0.7809, 0.5427], ["Si", 0.7926, 0.9026, 0.5675], ["O", 0.125, 0.9654, 0.2444], ["Ta", 0.0245, 0.4592, 0.9815], ["O", 0.54, 0.2992, 0.1601], ["O", 0.7167, 0.4988, 0.2819], ["O", 0.8992, 0.2262, 0.1546], ["O", 0.2297, 0.8094, 0.7522], ["O", 0.9046, 0.0618, 0.8684], ["O", 0.4282, 0.7064, 0.189], ["O", 0.4148, 0.0928, 0.1706], ["O", 0.0253, 0.5157, 0.35], ["O", 0.1132, 0.029, 0.4722], ["O", 0.3354, 0.279, 0.3216], ["Ta", 0.7377, 0.6142, 0.1474], ["Si", 0.3074, 0.4038, 0.8738], ["Si", 0.3079, 0.2354, 0.6798], ["O", 0.2061, 0.4211, 0.4604], ["O", 0.5239, 0.9043, 0.0988], ["O", 0.789, 0.2307, 0.9105], ["O", 0.5376, 0.3212, 0.3847], ["O", 0.0637, 0.993, 0.6896], ["O", 0.4947, 0.9043, 0.5426], ["O", 0.4478, 0.7248, 0.6939], ["Si", 0.8787, 0.6853, 0.891], ["Si", 0.3545, 0.5857, 0.213], ["O", 0.7868, 0.0606, 0.0923], ["Si", 0.4799, 0.0697, 0.8198], ["O", 0.3778, 0.3327, 0.9696], ["Ta", 0.0273, 0.9301, 0.3758], ["O", 0.2699, 0.5753, 0.6906], ["O", 0.0459, 0.5202, 0.1152], ["O", 0.3813, 0.5033, 0.1091], ["O", 0.3743, 0.2842, 0.5647], ["O", 0.1443, 0.9184, 0.9235]]}, "run_times": ["r²SCAN and HSE06 on the channel's crystal in our DFT code (8 atoms): 26 s on 16 vCPUs (Intel Xeon).", "melt, quench and vibrations of the glass with PET-MAD, 6 runs (99 atoms): 1,942 to 2,043 s each on 4 vCPUs (AMD EPYC).", "r²SCAN relaxation of the glass in our DFT code, 6 runs (99 atoms): 217 to 488 s each on 16 vCPUs (AMD EPYC, Intel Xeon).", "levels of the glass in our DFT code, once with HSE06 and twice with dielectric-dependent PBE0, 6 runs (99 atoms): 219 to 528 s each on 16 vCPUs (AMD EPYC, Intel Xeon).", "melt and quench of the insulator on the channel with PET-MAD, 10 runs (213 atoms): 507 to 1,088 s each on 16 vCPUs (AMD EPYC, Intel Xeon).", "r²SCAN relaxation of the stack in our DFT code, 10 runs (213 atoms): 96 to 219 s each on 16 vCPUs (AMD EPYC, Intel Xeon)."]}